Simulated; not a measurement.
{"formula": "La3As2Se", "space_group": "Immm", "property": "plasma frequency and Fermi velocity", "method": {"name": "r²SCAN+rVV10", "program": "The DFT code and BoltzTraP2 26.3.1", "known_error": "In our tests on 28 metals, its plasma frequencies missed the measured ones by 13% in the median and were mostly too high, most of all in the magnets Fe and FeSn, at 1.7 and 2.6 times the measured."}, "notes": ["BoltzTraP2 interpolated the bands from 192 irreducible k-points. The sums over the Fermi surface are at 300 K, without spin–orbit coupling. The plasma frequency is Drude's, unscreened. All electrons are taken to have one mean free path λ, which isn't calculated. Correlations that make electrons heavier are left out."], "structure": {"cell": {"a": 4.343, "b": 6.139, "c": 13.034}, "sites": [["La", "2a", 0, 0, 0], ["La", "4i", 0, 0, 0.3288], ["As", "4j", 0.5, 0, 0.1656], ["Se", "2d", 0.5, 0, 0.5]], "relaxed_in": "r²SCAN+rVV10", "starting_structure": "a calculated one from the Alexandria database"}, "values": {"plasma_frequency_eV": 3.63, "rms_fermi_velocity_1e5_m_per_s": 6.91, "resistivity_times_mean_free_path_1e-16_ohm_m2": 26.2, "lowest_plasma_frequency_eV": 3.37, "highest_plasma_frequency_eV": 3.76, "resistivity_times_mean_free_path_along_best_axis_1e-16_ohm_m2": 24.8, "resistivity_times_mean_free_path_along_worst_axis_1e-16_ohm_m2": 29.5}, "ground_state": {"method": "r²SCAN+rVV10", "program": "dft", "energy_above_hull_meV_per_atom": 0, "magnetic_order": "none"}, "notes_on_the_results": {"notes": ["The plasma frequency is 3.76 eV along c, 3.75 along b and 3.37 along a, with a root mean square of 3.63. On their own k-mesh, these sums have 0.31 states per eV and atom at the Fermi level.", "The resistivity times λ is 24.8 × 10⁻¹⁶ Ω m² along b, 24.9 along c and 29.5 along a, with a harmonic mean of 26.2."]}, "run_times": {"this_property": ["r²SCAN+rVV10 single point with band energies (6 atoms, 243 k-points, bands at 77 k-points): 23 s on 4 vCPUs (AMD EPYC).", "r²SCAN+rVV10 single point with band energies, 2 runs (6 atoms, 243 k-points): 10 s (bands at 192 k-points) and 14 s (bands at 320 k-points) on 16 vCPUs (AMD EPYC).", "BoltzTraP2, band interpolation and Boltzmann transport, 2 runs (6 atoms, 3 bands): 4 s (77 irreducible k-points) and 4 s (192 irreducible k-points) on 4 vCPUs (AMD EPYC).", "Together these used 8.5 vCPU-minutes."]}}